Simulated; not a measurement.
{"formula": "La2Mg3Ni2Ga", "space_group": "Cm", "property": "electric field gradients and quadrupole couplings", "method": {"name": "r²SCAN", "program": "our DFT code", "known_error": "In our tests on 74 crystals, 83 quadrupole couplings of various elements lay typically 10% from the measured ones, and within 25% four times in five, though small ones can be far off."}, "notes": ["The gradients are for atoms at rest. Vzz is the tensor's principal value of largest size. A coupling is the size of eQVzz/h, for the isotope's tabulated quadrupole moment Q (Stone, IAEA, INDC(NDS)-0833, 2021). A site's number counts its element's sites in the structure's order."], "caution": "Some of these results are doubtful; see the notes after them.", "structure": {"cell": {"a": 9.897, "b": 4.365, "c": 7.825, "beta": 90.47}, "sites": [["La", "2a", 0, 0, 0], ["La", "2a", 0.1049, 0, 0.5189], ["Mg", "2a", 0.3892, 0, 0.7051], ["Mg", "2a", 0.3918, 0, 0.3094], ["Mg", "2a", 0.7088, 0, 0.1988], ["Ni", "2a", 0.257, 0, 0.9916], ["Ni", "2a", 0.829, 0, 0.5225], ["Ga", "2a", 0.7095, 0, 0.8129]], "relaxed_in": "r²SCAN", "starting_structure": "a calculated one from the Open Quantum Materials Database"}, "values": {"sites": {"La1": {"Vzz_1e21_V_per_m2": -6.62, "asymmetry": 0.29, "isotope": "139La", "quadrupole_coupling_size_MHz": 33.0, "highest_NQR_line_MHz": 7.01}, "La2": {"Vzz_1e21_V_per_m2": -7.32, "asymmetry": 0.88, "isotope": "139La", "quadrupole_coupling_size_MHz": 36.4, "highest_NQR_line_MHz": 7.15}, "Mg1": {"Vzz_1e21_V_per_m2": 1.14, "asymmetry": 0.32, "isotope": "25Mg", "quadrupole_coupling_size_MHz": 5.51, "highest_NQR_line_MHz": 1.62}, "Mg2": {"Vzz_1e21_V_per_m2": -0.62, "asymmetry": 0.62, "isotope": "25Mg", "quadrupole_coupling_size_MHz": 2.98, "highest_NQR_line_MHz": 0.839}, "Mg3": {"Vzz_1e21_V_per_m2": 0.55, "asymmetry": 0.15, "isotope": "25Mg", "quadrupole_coupling_size_MHz": 2.65, "highest_NQR_line_MHz": 0.791}, "Ni1": {"Vzz_1e21_V_per_m2": 10.7, "asymmetry": 0.11, "isotope": "61Ni", "quadrupole_coupling_size_MHz": 42.0, "highest_NQR_line_MHz": 21.0}, "Ni2": {"Vzz_1e21_V_per_m2": 7.04, "asymmetry": 0.01, "isotope": "61Ni", "quadrupole_coupling_size_MHz": 27.6, "highest_NQR_line_MHz": 13.8}, "Ga": {"Vzz_1e21_V_per_m2": 3.63, "asymmetry": 0.17, "Vzz_axis": "at 69° to its shortest bond (to Ni)", "isotope": "69Ga", "quadrupole_coupling_size_MHz": 15.0, "highest_NQR_line_MHz": 7.54}}}, "ground_state": {"method": "r²SCAN", "program": "our DFT code", "energy_above_hull_meV_per_atom": 10, "magnetic_order": "none"}, "notes_on_the_results": {"notes": ["By Löwdin's projections, Ga's p orbital along the axis of Vzz holds 0.95 electrons, and the two across it 0.96 each on average. These counts move charge from anions to cations, so they compare only between sites with like neighbours, and to about 0.03 electron. In our tests an imbalance of under 0.2 electron followed the gradient poorly.", "The gradient at Ni1 and Ni2 is less sure than the known error says. In our repeats of gradients over 0.3 × 10²¹ V/m² that passed our other checks, our DFT code's and VASP's sizes differed by over a quarter at 17 of 48 sites of Ni and 12 of 44 of Ir, against 4% of all others.", "At La1, La2, Mg1, Mg2, Mg3, Ni1 and Ni2, a coarser mesh of k-points may change the gradient by up to a quarter, or by 0.04 × 10²¹ V/m² where it is small.", "Where the asymmetry is near 1, Vzz's sign and axis say little."]}, "run_times": {"this_property": ["Our DFT code, r²SCAN single point with electric field gradients, 2 runs (8 atoms): 34 s (1,080 k-points) and 86 s (2,520 k-points) on 16 vCPUs (AMD EPYC).", "Our DFT code, r²SCAN single point (8 atoms, 540 k-points): 25 s on 16 vCPUs (AMD EPYC).", "Together these used 39 vCPU-minutes."]}}